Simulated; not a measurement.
{"formula": "CaLa3VO8", "space_group": "Cmcm", "property": "electric field gradients and quadrupole couplings", "method": {"name": "r²SCAN", "program": "dft", "known_error": "In our tests on 74 crystals, 83 quadrupole couplings of various elements lay typically 10% from the measured ones, and within 25% four times in five, though small ones can be far off."}, "notes": ["The gradients are for atoms at rest. Vzz is the tensor's principal value of largest size. A coupling is the size of eQVzz/h, for the isotope's tabulated quadrupole moment Q (Stone, IAEA, INDC(NDS)-0833, 2021). A site's number counts its element's sites in the structure's order.", "The remaining notes are on the crystal's structure and ground state.", "In our tests on thirteen oxides of pentavalent V, the gap in r²SCAN was from 13% narrower than the measured one to 30% wider, and more often wider."], "values": {"sites": {"Ca": {"Vzz_1e21_V_per_m2": -1.32, "asymmetry": 0.25, "isotope": "43Ca", "quadrupole_coupling_size_MHz": 1.3, "highest_NQR_line_MHz": 0.277}, "La1": {"Vzz_1e21_V_per_m2": 21.2, "asymmetry": 0.13, "isotope": "139La", "quadrupole_coupling_size_MHz": 106, "highest_NQR_line_MHz": 22.6}, "La2": {"Vzz_1e21_V_per_m2": 5.89, "asymmetry": 0.61, "isotope": "139La", "quadrupole_coupling_size_MHz": 29.3, "highest_NQR_line_MHz": 6.04}, "V": {"Vzz_1e21_V_per_m2": 2.84, "asymmetry": 0.39, "Vzz_axis": "along b", "isotope": "51V", "quadrupole_coupling_size_MHz": 3.58, "highest_NQR_line_MHz": 0.754}, "O1": {"Vzz_1e21_V_per_m2": 1.04, "asymmetry": 0.15, "isotope": "17O", "quadrupole_coupling_size_MHz": 0.646, "highest_NQR_line_MHz": 0.193}, "O2": {"Vzz_1e21_V_per_m2": 1.82, "asymmetry": 0.14, "isotope": "17O", "quadrupole_coupling_size_MHz": 1.13, "highest_NQR_line_MHz": 0.337}, "O3": {"Vzz_1e21_V_per_m2": -2.43, "asymmetry": 0.38, "isotope": "17O", "quadrupole_coupling_size_MHz": 1.5, "highest_NQR_line_MHz": 0.439}, "O4": {"Vzz_1e21_V_per_m2": -0.69, "asymmetry": 0.51, "isotope": "17O", "quadrupole_coupling_size_MHz": 0.43, "highest_NQR_line_MHz": 0.123}}}, "structure": {"cell": {"a": 5.937, "b": 18.088, "c": 7.614}, "sites": [["Ca", "4c", 0, 0.2139, 0.25], ["La", "4c", 0, 0.0158, 0.25], ["La", "8f", 0, 0.3954, 0.5136], ["V", "4c", 0, 0.8028, 0.25], ["O", "8e", 0.2573, 0, 0], ["O", "8f", 0, 0.2485, 0.5626], ["O", "8g", 0.2439, 0.8554, 0.25], ["O", "8g", 0.2453, 0.1221, 0.25]], "relaxed_in": "r²SCAN", "starting_structure": "a guess, made by putting other elements into another crystal's structure, and relaxing or resizing it with learned potentials"}, "ground_state": {"method": "r²SCAN", "program": "dft", "energy_above_hull_meV_per_atom": 0, "magnetic_order": "none"}, "notes_on_the_results": {"notes": ["By Löwdin's projections, V's d orbitals hold 3.30 electrons, and dxy + dx²−y² − (dxz + dyz)/2 − dz² is +0.04, with z along the axis of Vzz. These counts move charge from anions to cations, so they compare only between sites with like neighbours, and to about 0.03 electron. A positive imbalance makes Vzz more positive, but uneven p orbitals, which aren't counted, often outweigh it."]}, "run_times": {"this_property": ["r²SCAN single point with electric field gradients (26 atoms, 120 k-points): 13 s on 16 vCPUs (AMD EPYC).", "r²SCAN single point (26 atoms, 120 k-points): 22 s on 16 vCPUs (AMD EPYC).", "Together these used 9.3 vCPU-minutes."]}}